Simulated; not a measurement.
{"formula": "La2Ir4GaSn3", "space_group": "P-4m2", "property": "Mössbauer parameters", "of": {"nucleus": "193Ir"}, "method": {"name": "r²SCAN", "program": "dft", "known_error": "These runs use's own PAW data, which differ from the ground state's."}, "notes": ["Spin–orbit coupling is left out, which can move the gradients at and beside Ir and Sn. In our tests it moved some heavy elements' by next to nothing, and Bi's in Bi₂Se₃ by over half."], "structure": {"cell": {"a": 4.427, "c": 10.842}, "sites": [["La", "2g", 0, 0.5, 0.2551], ["Ir", "1a", 0, 0, 0], ["Ir", "1b", 0.5, 0.5, 0], ["Ir", "2g", 0, 0.5, 0.6279], ["Ga", "1c", 0.5, 0.5, 0.5], ["Sn", "1d", 0, 0, 0.5], ["Sn", "2g", 0, 0.5, 0.8682]], "relaxed_in": "r²SCAN", "starting_structure": "a calculated one from the Alexandria database"}, "values": {"sites": {"Ir1": {"isomer_shift_mm_per_s": -0.77, "quadrupole_splitting_mm_per_s": 0.59, "Vzz_1e21_V_per_m2": 3.8, "asymmetry": 0, "Vzz_axis": "along c"}, "Ir2": {"isomer_shift_mm_per_s": -0.78, "quadrupole_splitting_mm_per_s": 0.57, "Vzz_1e21_V_per_m2": 3.73, "asymmetry": 0, "Vzz_axis": "along c"}, "Ir3": {"isomer_shift_mm_per_s": 0.53, "quadrupole_splitting_mm_per_s": 1.62, "Vzz_1e21_V_per_m2": 10.5, "asymmetry": 0.2, "Vzz_axis": "at right angles to c"}}, "mean_isomer_shift_mm_per_s": -0.12}, "ground_state": {"method": "r²SCAN", "program": "dft", "energy_above_hull_meV_per_atom": 32, "magnetic_order": "none"}, "notes_on_the_results": {"notes": ["The parameters are for atoms at rest. Velocities are for the γ ray of 73 keV. The splitting has the sign of eQVzz, for the ground level's tabulated quadrupole moment Q of +751 mb (Stone, IAEA, INDC(NDS)-0833, 2021). A site's number counts its element's sites in the structure's order.", "By Löwdin's projections in the DFT code, Ir1's d orbitals hold 8.17 electrons, and dxy + dx²−y² − (dxz + dyz)/2 − dz² is −0.16, with z along the axis of Vzz; Ir2's d orbitals hold 8.17 electrons, and dxy + dx²−y² − (dxz + dyz)/2 − dz² is −0.15, with z along the axis of Vzz; Ir3's d orbitals hold 8.22 electrons, and dxy + dx²−y² − (dxz + dyz)/2 − dz² is +0.01, with z along the axis of Vzz. These counts move charge from anions to cations, so they compare only between sites with like neighbours, and to about 0.03 electron. A positive imbalance makes Vzz more positive, but uneven p orbitals, which aren't counted, often outweigh it.", "The isomer shift is against Ir metal, from the density at the nucleus by a straight line that is fitted to the measured shifts of 7 sites. So few sites make the known error itself unsure, and five of them are complex ions, which we calculated in salts of our own choice."]}, "run_times": {"this_property": ["r²SCAN single point with electric field gradients (10 atoms, 1,960 k-points): 6.2 min on 4 vCPUs (Intel Xeon).", "r²SCAN single point with electric field gradients on a coarser k-mesh as a check (10 atoms, 864 k-points): 58 s on 4 vCPUs (Intel Xeon).", "r²SCAN single point (10 atoms, 384 k-points): 38 s on 4 vCPUs (AMD EPYC).", "Together these used 31 vCPU-minutes."]}}